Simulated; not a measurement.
{"formula": "HoTiSi", "space_group": "P4/nmm", "property": "Bader charges", "method": {"name": "r²SCAN, with Bader's analysis of the density", "program": "our DFT code", "known_error": "In our tests on ten compounds of lanthanides with 4f in the core, our DFT code's charge on the lanthanide was 0.03 to 0.08 e higher than VASP's, and no other element's differed by more."}, "notes": ["A Bader charge is not an oxidation state: in a salt it's usually smaller, and in an alloy it also counts how the atoms share the space.", "Our own script averages the atoms' charges, and gives any maximum of the density on a bond between two like atoms of a non-metal or metalloid to those atoms.", "Electrons between the atoms, as in an electride, count as an atom's unless the density has a maximum there.", "The remaining notes are on the crystal's structure and ground state.", "Ho is calculated as trivalent, with its 4f electrons held in the core, so their moment and levels are left out. Its PAW file is pslibrary's, regenerated with an added f projector that was set by agreement with VASP.", "r²SCAN can give a metal moments that are too large, or that the real one lacks, and can choose the wrong order."], "values": {"mean_charges_e": {"Ho": 1.4, "Ti": 0.85, "Si": -2.25}, "mean_basin_volumes_Å3": {"Ho": 18.1, "Ti": 13.6, "Si": 29.2}}, "structure": {"origin_choice": 2, "cell": {"a": 4.002, "c": 7.605}, "sites": [["Ho", "2c", 0.25, 0.25, 0.3483], ["Ti", "2a", 0.75, 0.25, 0], ["Si", "2c", 0.25, 0.25, 0.7608]], "relaxed_in": "r²SCAN", "starting_structure": "a calculated one from the Materials Project"}, "ground_state": {"method": "r²SCAN", "program": "our DFT code", "energy_above_hull_meV_per_atom": 0, "magnetic_order_without_4f_moments": "ferromagnetic"}, "run_times": {"this_property": ["Our DFT code, r²SCAN single point with Bader charges (6 atoms, 720 k-points, spin-polarised): 60 s on 4 vCPUs (AMD EPYC)."]}}